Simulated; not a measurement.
{"material": "amorphous Hf₀.₉Sr₀.₁O₁.₉ on 4H-SiC", "family": "amorphous insulators on GaN and silicon carbide", "design": {"channel": "4H-SiC", "host": "Hf", "guest": "Sr", "share": 0.1, "nitrogen": 0}, "what": "one periodic stack of amorphous Hf₀.₉Sr₀.₁O₁.₉ and 4H-SiC(0001), with two interfaces", "formula": "Hf29Sr3C120H24O73Si120", "method": "Quenched from the melt with the learned potential PET-MAD, and partly relaxed in r²SCAN with the channel's inner planes held. The barriers use this stack's line-up, HSE06 edges for the channel, and dielectric-dependent PBE0 edges for the vibrating glass. The channel is two mirrored halves, whose backs are capped with hydrogen and face each other across a gap.", "check_against_measurements": {"summary": "Barriers for holes were compared with 18 photoemission values from three groups, mostly of simple oxides on GaN. A change of insulator within one group's values was 0.63 eV off, against 1.03 eV for predicting no change, but among the metal oxides alone it was hardly better than predicting no change. Barriers for electrons failed the same check (1.6 eV off, no better than no change), and oxynitrides, the interface's own dipole and the other properties are unchecked.", "properties": {"barrier for holes": {"bar": "missed, with an error in a change of 0.63 eV, where 0.5 was allowed and predicting no change gives 1.03", "least_change_taken_as_resolved": "0.65 eV"}}, "failed": {"barrier for electrons": "an error in a change of 1.63 eV, against a bar of 0.50 and 1.60 for predicting no change"}}, "known_limit": "Against 12 measured cases on GaN and SiC, ten of this method's conduction edges were within about 0.8 eV, as often high as low. MgO's was about 3 eV too low, and that of an oxide of Al and Ti 1.5 eV too high. So a change in the barrier for electrons between insulators was no better than predicting none.", "caveats": ["By our own rule, a cell is partly crystallised if its cations' strongest Bragg peak is over half a perfect crystal's. Glassy ones have 0.15 to 0.4 of it, and some lie between.", "The hybrid's gaps of these glasses can miss those of real films by about 2 eV either way. Silica's is 9.9 eV against a measured 8.9 (Afanas'ev and Stesmans, 2000), and MgO's barriers on GaN are 2.3 eV for holes and 0.1 for electrons, against a measured 1.2 and 2.8 (Supardan and colleagues, 2019)."], "against_photoemission": "This very pair wasn't compared. In the check's HfO₂ on 4H-SiC, the insulator's conduction edge over the channel's valence edge is 0.23 eV above one group's measured value, and the barrier for holes is 0.57 eV above one group's measured value. This design may miss by another amount.", "quench_ps": 13.8, "partly_crystallised": false, "strongest_bragg_peak_of_the_cations": 0.397, "barriers_ev": {"electrons": 1.328, "holes": 1.661}, "r2scan_gap_at_one_k_point_ev": 0.879, "largest_force_left_ev_angstrom": 0.054, "structure_from_learned_potential": {"lattice_angstrom": [[9.228, 5.328, 0.0], [-9.228, 5.328, 0.0], [0.0, 0.0, 44.676]], "sites_fractional": [["Si", 0.9964, 0.498, 0.6123], ["Si", 0.1663, 0.8323, 0.6115], ["Si", 0.9983, 0.001, 0.6154], ["Si", 0.1619, 0.3287, 0.6151], ["Si", 0.3254, 0.6666, 0.6163], ["Si", 0.3268, 0.1615, 0.6134], ["Si", 0.4993, 0.5001, 0.6054], ["Si", 0.6611, 0.834, 0.6148], ["Si", 0.4967, 0.0004, 0.6125], ["Si", 0.6678, 0.3345, 0.613], ["Si", 0.8371, 0.6652, 0.6142], ["Si", 0.8287, 0.1654, 0.6135], ["C", 0.1636, 0.6637, 0.5987], ["C", 0.3323, 0.0003, 0.5981], ["C", 0.1641, 0.1662, 0.5996], ["C", 0.3301, 0.4998, 0.6013], ["C", 0.4941, 0.8304, 0.6003], ["C", 0.4972, 0.3311, 0.6], ["C", 0.6669, 0.6686, 0.6004], ["C", 0.8298, 0.9984, 0.6004], ["C", 0.6642, 0.166, 0.5989], ["C", 0.8316, 0.4986, 0.5982], ["C", 0.9997, 0.8357, 0.5997], ["C", 0.9977, 0.3306, 0.5997], ["Si", 0.1663, 0.6663, 0.5569], ["Si", 0.3329, 0.9999, 0.5565], ["Si", 0.1654, 0.1659, 0.5574], ["Si", 0.3318, 0.5001, 0.557], ["Si", 0.4986, 0.8328, 0.5576], ["Si", 0.4995, 0.3322, 0.5565], ["Si", 0.6677, 0.6681, 0.5568], ["Si", 0.8328, 0.9999, 0.5577], ["Si", 0.6668, 0.1665, 0.5569], ["Si", 0.8337, 0.5, 0.5567], ["Si", 0.0001, 0.8342, 0.5574], ["Si", 0.9992, 0.3321, 0.5573], ["C", 0.1667, 0.5, 0.5431], ["C", 0.3333, 0.8333, 0.5431], ["C", 0.1667, 1.0, 0.5431], ["C", 0.3333, 0.3333, 0.5431], ["C", 0.5, 0.6667, 0.5431], ["C", 0.5, 0.1667, 0.5431], ["C", 0.6667, 0.5, 0.5431], ["C", 0.8333, 0.8333, 0.5431], ["C", 0.6667, 1.0, 0.5431], ["C", 0.8333, 0.3333, 0.5431], ["C", 0.0, 0.6667, 0.5431], ["C", 0.0, 0.1667, 0.5431], ["Si", 0.1667, 0.5, 0.5007], ["Si", 0.3333, 0.8333, 0.5007], ["Si", 0.1667, 1.0, 0.5007], ["Si", 0.3333, 0.3333, 0.5007], ["Si", 0.5, 0.6667, 0.5007], ["Si", 0.5, 0.1667, 0.5007], ["Si", 0.6667, 0.5, 0.5007], ["Si", 0.8333, 0.8333, 0.5007], ["Si", 0.6667, 1.0, 0.5007], ["Si", 0.8333, 0.3333, 0.5007], ["Si", 0.0, 0.6667, 0.5007], ["Si", 0.0, 0.1667, 0.5007], ["C", 0.1667, 0.6667, 0.4866], ["C", 0.3333, 0.0, 0.4866], ["C", 0.1667, 0.1667, 0.4866], ["C", 0.3333, 0.5, 0.4866], ["C", 0.5, 0.8333, 0.4866], ["C", 0.5, 0.3333, 0.4866], ["C", 0.6667, 0.6667, 0.4866], ["C", 0.8333, 0.0, 0.4866], ["C", 0.6667, 0.1667, 0.4866], ["C", 0.8333, 0.5, 0.4866], ["C", 0.0, 0.8333, 0.4866], ["C", 0.0, 0.3333, 0.4866], ["Si", 0.1667, 0.6667, 0.4443], ["Si", 0.3333, 0.0, 0.4443], ["Si", 0.1667, 0.1667, 0.4443], ["Si", 0.3333, 0.5, 0.4443], ["Si", 0.5, 0.8333, 0.4443], ["Si", 0.5, 0.3333, 0.4443], ["Si", 0.6667, 0.6667, 0.4443], ["Si", 0.8333, 0.0, 0.4443], ["Si", 0.6667, 0.1667, 0.4443], ["Si", 0.8333, 0.5, 0.4443], ["Si", 0.0, 0.8333, 0.4443], ["Si", 0.0, 0.3333, 0.4443], ["C", 1.0, 0.5, 0.4304], ["C", 0.1667, 0.8333, 0.4304], ["C", 0.0, 0.0, 0.4304], ["C", 0.1667, 0.3333, 0.4304], ["C", 0.3333, 0.6667, 0.4304], ["C", 0.3333, 0.1667, 0.4304], ["C", 0.5, 0.5, 0.4304], ["C", 0.6667, 0.8333, 0.4304], ["C", 0.5, 1.0, 0.4304], ["C", 0.6667, 0.3333, 0.4304], ["C", 0.8333, 0.6667, 0.4304], ["C", 0.8333, 0.1667, 0.4304], ["Si", 1.0, 0.5, 0.388], ["Si", 0.1667, 0.8333, 0.388], ["Si", 0.0, 0.0, 0.388], ["Si", 0.1667, 0.3333, 0.388], ["Si", 0.3333, 0.6667, 0.388], ["Si", 0.3333, 0.1667, 0.388], ["Si", 0.5, 0.5, 0.388], ["Si", 0.6667, 0.8333, 0.388], ["Si", 0.5, 1.0, 0.388], ["Si", 0.6667, 0.3333, 0.388], ["Si", 0.8333, 0.6667, 0.388], ["Si", 0.8333, 0.1667, 0.388], ["C", 0.1667, 0.6667, 0.3739], ["C", 0.3333, 0.0, 0.3739], ["C", 0.1667, 0.1667, 0.3739], ["C", 0.3333, 0.5, 0.3739], ["C", 0.5, 0.8333, 0.3739], ["C", 0.5, 0.3333, 0.3739], ["C", 0.6667, 0.6667, 0.3739], ["C", 0.8333, 0.0, 0.3739], ["C", 0.6667, 0.1667, 0.3739], ["C", 0.8333, 0.5, 0.3739], ["C", 0.0, 0.8333, 0.3739], ["C", 0.0, 0.3333, 0.3739], ["H", 0.1667, 0.6667, 0.3499], ["H", 0.3333, 0.0, 0.3499], ["H", 0.1667, 0.1667, 0.3499], ["H", 0.3333, 0.5, 0.3499], ["H", 0.5, 0.8333, 0.3499], ["H", 0.5, 0.3333, 0.3499], ["H", 0.6667, 0.6667, 0.3499], ["H", 0.8333, 0.0, 0.3499], ["H", 0.6667, 0.1667, 0.3499], ["H", 0.8333, 0.5, 0.3499], ["H", 0.0, 0.8333, 0.3499], ["H", 0.0, 0.3333, 0.3499], ["Si", 0.0001, 0.5087, 0.9973], ["Si", 0.166, 0.8361, 0.9991], ["Si", 0.0006, 0.0041, 0.9994], ["Si", 0.172, 0.3393, 0.9987], ["Si", 0.3365, 0.6716, 0.9996], ["Si", 0.3359, 0.171, 0.9986], ["Si", 0.5022, 0.5065, 0.0002], ["Si", 0.6681, 0.842, 0.0027], ["Si", 0.4989, 0.0022, 0.9991], ["Si", 0.6666, 0.333, 0.9976], ["Si", 0.8315, 0.6715, 0.0004], ["Si", 0.8403, 0.1759, 0.0001], ["C", 0.1684, 0.6706, 0.0129], ["C", 0.3331, 0.0034, 0.0131], ["C", 0.1689, 0.1708, 0.013], ["C", 0.3355, 0.5051, 0.0139], ["C", 0.4987, 0.8374, 0.0146], ["C", 0.5021, 0.3378, 0.013], ["C", 0.6664, 0.6721, 0.0145], ["C", 0.8366, 0.0068, 0.0149], ["C", 0.6677, 0.168, 0.0131], ["C", 0.832, 0.5021, 0.0128], ["C", 0.0012, 0.8371, 0.0137], ["C", 0.0058, 0.3434, 0.0127], ["Si", 0.1667, 0.6669, 0.0558], ["Si", 0.3331, 0.0006, 0.0559], ["Si", 0.1671, 0.1674, 0.0558], ["Si", 0.3334, 0.5007, 0.0562], ["Si", 0.4993, 0.8341, 0.0567], ["Si", 0.5005, 0.3341, 0.0558], ["Si", 0.6665, 0.6671, 0.0567], ["Si", 0.8343, 0.0015, 0.0567], ["Si", 0.6667, 0.1668, 0.0558], ["Si", 0.833, 0.4998, 0.0556], ["Si", 0.0006, 0.8341, 0.0561], ["Si", 0.0013, 0.3357, 0.0556], ["C", 0.1667, 0.5, 0.0703], ["C", 0.3333, 0.8333, 0.0703], ["C", 0.1667, 1.0, 0.0703], ["C", 0.3333, 0.3333, 0.0703], ["C", 0.5, 0.6667, 0.0703], ["C", 0.5, 0.1667, 0.0703], ["C", 0.6667, 0.5, 0.0703], ["C", 0.8333, 0.8333, 0.0703], ["C", 0.6667, 1.0, 0.0703], ["C", 0.8333, 0.3333, 0.0703], ["C", 0.0, 0.6667, 0.0703], ["C", 0.0, 0.1667, 0.0703], ["Si", 0.1667, 0.5, 0.1127], ["Si", 0.3333, 0.8333, 0.1127], ["Si", 0.1667, 1.0, 0.1127], ["Si", 0.3333, 0.3333, 0.1127], ["Si", 0.5, 0.6667, 0.1127], ["Si", 0.5, 0.1667, 0.1127], ["Si", 0.6667, 0.5, 0.1127], ["Si", 0.8333, 0.8333, 0.1127], ["Si", 0.6667, 1.0, 0.1127], ["Si", 0.8333, 0.3333, 0.1127], ["Si", 0.0, 0.6667, 0.1127], ["Si", 0.0, 0.1667, 0.1127], ["C", 0.1667, 0.6667, 0.1268], ["C", 0.3333, 0.0, 0.1268], ["C", 0.1667, 0.1667, 0.1268], ["C", 0.3333, 0.5, 0.1268], ["C", 0.5, 0.8333, 0.1268], ["C", 0.5, 0.3333, 0.1268], ["C", 0.6667, 0.6667, 0.1268], ["C", 0.8333, 0.0, 0.1268], ["C", 0.6667, 0.1667, 0.1268], ["C", 0.8333, 0.5, 0.1268], ["C", 0.0, 0.8333, 0.1268], ["C", 0.0, 0.3333, 0.1268], ["Si", 0.1667, 0.6667, 0.1691], ["Si", 0.3333, 0.0, 0.1691], ["Si", 0.1667, 0.1667, 0.1691], ["Si", 0.3333, 0.5, 0.1691], ["Si", 0.5, 0.8333, 0.1691], ["Si", 0.5, 0.3333, 0.1691], ["Si", 0.6667, 0.6667, 0.1691], ["Si", 0.8333, 0.0, 0.1691], ["Si", 0.6667, 0.1667, 0.1691], ["Si", 0.8333, 0.5, 0.1691], ["Si", 0.0, 0.8333, 0.1691], ["Si", 0.0, 0.3333, 0.1691], ["C", 1.0, 0.5, 0.183], ["C", 0.1667, 0.8333, 0.183], ["C", 0.0, 0.0, 0.183], ["C", 0.1667, 0.3333, 0.183], ["C", 0.3333, 0.6667, 0.183], ["C", 0.3333, 0.1667, 0.183], ["C", 0.5, 0.5, 0.183], ["C", 0.6667, 0.8333, 0.183], ["C", 0.5, 1.0, 0.183], ["C", 0.6667, 0.3333, 0.183], ["C", 0.8333, 0.6667, 0.183], ["C", 0.8333, 0.1667, 0.183], ["Si", 1.0, 0.5, 0.2254], ["Si", 0.1667, 0.8333, 0.2254], ["Si", 0.0, 0.0, 0.2254], ["Si", 0.1667, 0.3333, 0.2254], ["Si", 0.3333, 0.6667, 0.2254], ["Si", 0.3333, 0.1667, 0.2254], ["Si", 0.5, 0.5, 0.2254], ["Si", 0.6667, 0.8333, 0.2254], ["Si", 0.5, 1.0, 0.2254], ["Si", 0.6667, 0.3333, 0.2254], ["Si", 0.8333, 0.6667, 0.2254], ["Si", 0.8333, 0.1667, 0.2254], ["C", 0.1667, 0.6667, 0.2396], ["C", 0.3333, 0.0, 0.2396], ["C", 0.1667, 0.1667, 0.2396], ["C", 0.3333, 0.5, 0.2396], ["C", 0.5, 0.8333, 0.2396], ["C", 0.5, 0.3333, 0.2396], ["C", 0.6667, 0.6667, 0.2396], ["C", 0.8333, 0.0, 0.2396], ["C", 0.6667, 0.1667, 0.2396], ["C", 0.8333, 0.5, 0.2396], ["C", 0.0, 0.8333, 0.2396], ["C", 0.0, 0.3333, 0.2396], ["H", 0.1667, 0.6667, 0.2635], ["H", 0.3333, 0.0, 0.2635], ["H", 0.1667, 0.1667, 0.2635], ["H", 0.3333, 0.5, 0.2635], ["H", 0.5, 0.8333, 0.2635], ["H", 0.5, 0.3333, 0.2635], ["H", 0.6667, 0.6667, 0.2635], ["H", 0.8333, 0.0, 0.2635], ["H", 0.6667, 0.1667, 0.2635], ["H", 0.8333, 0.5, 0.2635], ["H", 0.0, 0.8333, 0.2635], ["H", 0.0, 0.3333, 0.2635], ["O", 0.1975, 0.241, 0.7108], ["O", 0.3561, 0.2584, 0.8432], ["O", 0.1646, 0.8443, 0.702], ["Hf", 0.6534, 0.9927, 0.6805], ["O", 0.1394, 0.7076, 0.9054], ["O", 0.844, 0.6609, 0.6492], ["O", 0.0712, 0.0363, 0.7558], ["O", 0.1599, 0.8238, 0.9619], ["O", 0.6117, 0.5801, 0.7097], ["O", 0.8326, 0.9846, 0.7941], ["O", 0.7519, 0.9683, 0.853], ["Hf", 0.1294, 0.6578, 0.6807], ["O", 0.0674, 0.0075, 0.8577], ["O", 0.9662, 0.3112, 0.701], ["Hf", 0.4688, 0.3987, 0.804], ["O", 0.8973, 0.7321, 0.856], ["Hf", 0.2835, 0.1842, 0.7456], ["Hf", 0.1235, 0.8345, 0.8693], ["O", 0.3225, 0.145, 0.6495], ["O", 0.1917, 0.5702, 0.7118], ["O", 0.3054, 0.9996, 0.7576], ["O", 0.5341, 0.2359, 0.8001], ["Hf", 0.3152, 0.8274, 0.932], ["O", 0.6861, 0.0791, 0.9184], ["Sr", 0.8378, 0.787, 0.6899], ["Hf", 0.0257, 0.1757, 0.6839], ["O", 0.467, 0.529, 0.9055], ["O", 0.4615, 0.9075, 0.7057], ["O", 0.8771, 0.7221, 0.7394], ["Hf", 0.9604, 0.6823, 0.9334], ["O", 0.9995, 0.5275, 0.9605], ["O", 0.8081, 0.5423, 0.9064], ["Hf", 0.0206, 0.1572, 0.7859], ["O", 0.9203, 0.3462, 0.8762], ["O", 0.6555, 0.3097, 0.9616], ["Hf", 0.0718, 0.8271, 0.7583], ["O", 0.6447, 0.683, 0.8654], ["O", 0.9194, 0.0923, 0.8978], ["Hf", 0.8492, 0.872, 0.877], ["O", 0.9905, 0.7885, 0.7979], ["Hf", 0.8352, 0.0155, 0.9391], ["O", 0.2485, 0.2634, 0.7857], ["Hf", 0.6334, 0.4962, 0.8848], ["O", 0.2049, 0.2719, 0.9031], ["O", 0.6793, 0.142, 0.8296], ["O", 0.4741, 0.3778, 0.7555], ["Hf", 0.4953, 0.0507, 0.737], ["O", 0.4266, 0.5347, 0.8232], ["O", 0.1852, 0.8324, 0.6477], ["Sr", 0.0625, 0.4001, 0.9239], ["O", 0.9998, 0.0163, 0.6518], ["O", 0.8181, 0.1677, 0.6511], ["Hf", 0.7322, 0.2706, 0.7886], ["O", 0.4974, 0.5175, 0.9628], ["O", 0.4322, 0.7599, 0.9049], ["Hf", 0.4825, 0.162, 0.845], ["O", 0.3128, 0.9717, 0.8488], ["O", 0.7674, 0.3843, 0.7498], ["O", 0.4947, 0.0033, 0.6497], ["O", 0.6241, 0.0581, 0.7719], ["Hf", 0.862, 0.6136, 0.8201], ["Hf", 0.1669, 0.2181, 0.8607], ["Hf", 0.6911, 0.5322, 0.7444], ["O", 0.8281, 0.0103, 0.6992], ["O", 0.9927, 0.494, 0.6491], ["O", 0.9871, 0.0047, 0.963], ["O", 0.473, 0.8028, 0.8304], ["O", 0.2262, 0.4942, 0.8653], ["O", 0.3543, 0.6841, 0.9619], ["Hf", 0.0066, 0.4621, 0.7387], ["O", 0.194, 0.3481, 0.962], ["Hf", 0.0488, 0.4541, 0.8437], ["Hf", 0.8162, 0.3455, 0.6792], ["O", 0.4073, 0.1478, 0.711], ["O", 0.3022, 0.6547, 0.6527], ["Hf", 0.5306, 0.6963, 0.9346], ["O", 0.3599, 0.0019, 0.911], ["O", 0.6412, 0.4319, 0.8434], ["O", 0.688, 0.5566, 0.7903], ["O", 0.8874, 0.4347, 0.8121], ["Hf", 0.3303, 0.0026, 0.6771], ["Hf", 0.6535, 0.9544, 0.8129], ["O", 0.5002, 0.3136, 0.9099], ["O", 0.9998, 0.8492, 0.9056], ["Hf", 0.4403, 0.6508, 0.8595], ["Sr", 0.3667, 0.5047, 0.6941], ["O", 0.9258, 0.5332, 0.7023], ["O", 0.6734, 0.3351, 0.649], ["O", 0.1586, 0.3242, 0.6515], ["O", 0.8276, 0.68, 0.9642], ["O", 0.6515, 0.8396, 0.6513], ["O", 0.9567, 0.2891, 0.7679], ["O", 0.6057, 0.192, 0.8809], ["O", 0.7287, 0.8195, 0.9154], ["Hf", 0.5486, 0.1624, 0.9283], ["Hf", 0.3524, 0.3362, 0.9347], ["O", 0.0496, 0.2595, 0.8285], ["O", 0.3472, 0.1811, 0.9617], ["O", 0.6645, 0.8542, 0.966], ["O", 0.668, 0.1704, 0.7029], ["O", 0.0829, 0.6439, 0.7597], ["Hf", 0.7642, 0.1384, 0.8769], ["O", 0.0745, 0.6534, 0.8433], ["O", 0.4807, 0.9921, 0.9621], ["O", 0.8604, 0.1846, 0.9637]]}, "structure_after_r2scan": {"lattice_angstrom": [[9.228, 5.328, 0.0], [-9.228, 5.328, 0.0], [0.0, 0.0, 44.676]], "sites_fractional": [["Si", 0.9976, 0.4968, 0.6125], ["Si", 0.1657, 0.8302, 0.6121], ["Si", 0.9996, 0.9988, 0.6156], ["Si", 0.1633, 0.3273, 0.6152], ["Si", 0.3274, 0.6655, 0.616], ["Si", 0.3275, 0.1607, 0.6137], ["Si", 0.5, 0.499, 0.6059], ["Si", 0.663, 0.8318, 0.6148], ["Si", 0.4982, 0.9986, 0.6132], ["Si", 0.6691, 0.3331, 0.6138], ["Si", 0.8355, 0.6625, 0.6145], ["Si", 0.8301, 0.164, 0.6136], ["C", 0.1645, 0.663, 0.5989], ["C", 0.333, 0.9987, 0.5988], ["C", 0.1648, 0.1646, 0.5997], ["C", 0.3307, 0.4984, 0.6012], ["C", 0.4961, 0.8299, 0.6004], ["C", 0.4983, 0.3301, 0.6003], ["C", 0.6672, 0.6668, 0.6], ["C", 0.8313, 0.9972, 0.6005], ["C", 0.6647, 0.1645, 0.5993], ["C", 0.8323, 0.4971, 0.5985], ["C", 0.9994, 0.8331, 0.6], ["C", 0.9989, 0.3296, 0.5999], ["Si", 0.1664, 0.6663, 0.5571], ["Si", 0.333, 0.9995, 0.5569], ["Si", 0.1654, 0.1655, 0.5575], ["Si", 0.3322, 0.4999, 0.5569], ["Si", 0.4989, 0.8329, 0.5577], ["Si", 0.4998, 0.3321, 0.5566], ["Si", 0.6675, 0.6676, 0.5567], ["Si", 0.833, 0.9997, 0.5578], ["Si", 0.6668, 0.1663, 0.5572], ["Si", 0.8338, 0.4996, 0.557], ["Si", 0.0001, 0.8336, 0.5577], ["Si", 0.9993, 0.3318, 0.5574], ["C", 0.1667, 0.5, 0.5431], ["C", 0.3333, 0.8333, 0.5431], ["C", 0.1667, 1.0, 0.5431], ["C", 0.3333, 0.3333, 0.5431], ["C", 0.5, 0.6667, 0.5431], ["C", 0.5, 0.1667, 0.5431], ["C", 0.6667, 0.5, 0.5431], ["C", 0.8333, 0.8333, 0.5431], ["C", 0.6667, 1.0, 0.5431], ["C", 0.8333, 0.3333, 0.5431], ["C", 0.0, 0.6667, 0.5431], ["C", 0.0, 0.1667, 0.5431], ["Si", 0.1667, 0.5, 0.5007], ["Si", 0.3333, 0.8333, 0.5007], ["Si", 0.1667, 1.0, 0.5007], ["Si", 0.3333, 0.3333, 0.5007], ["Si", 0.5, 0.6667, 0.5007], ["Si", 0.5, 0.1667, 0.5007], ["Si", 0.6667, 0.5, 0.5007], ["Si", 0.8333, 0.8333, 0.5007], ["Si", 0.6667, 1.0, 0.5007], ["Si", 0.8333, 0.3333, 0.5007], ["Si", 0.0, 0.6667, 0.5007], ["Si", 0.0, 0.1667, 0.5007], ["C", 0.1667, 0.6667, 0.4866], ["C", 0.3333, 0.0, 0.4866], ["C", 0.1667, 0.1667, 0.4866], ["C", 0.3333, 0.5, 0.4866], ["C", 0.5, 0.8333, 0.4866], ["C", 0.5, 0.3333, 0.4866], ["C", 0.6667, 0.6667, 0.4866], ["C", 0.8333, 0.0, 0.4866], ["C", 0.6667, 0.1667, 0.4866], ["C", 0.8333, 0.5, 0.4866], ["C", 0.0, 0.8333, 0.4866], ["C", 0.0, 0.3333, 0.4866], ["Si", 0.1667, 0.6667, 0.4443], ["Si", 0.3333, 0.0, 0.4443], ["Si", 0.1667, 0.1667, 0.4443], ["Si", 0.3333, 0.5, 0.4443], ["Si", 0.5, 0.8333, 0.4443], ["Si", 0.5, 0.3333, 0.4443], ["Si", 0.6667, 0.6667, 0.4443], ["Si", 0.8333, 0.0, 0.4443], ["Si", 0.6667, 0.1667, 0.4443], ["Si", 0.8333, 0.5, 0.4443], ["Si", 0.0, 0.8333, 0.4443], ["Si", 0.0, 0.3333, 0.4443], ["C", 1.0, 0.5, 0.4304], ["C", 0.1667, 0.8333, 0.4304], ["C", 0.0, 0.0, 0.4304], ["C", 0.1667, 0.3333, 0.4304], ["C", 0.3333, 0.6667, 0.4304], ["C", 0.3333, 0.1667, 0.4304], ["C", 0.5, 0.5, 0.4304], ["C", 0.6667, 0.8333, 0.4304], ["C", 0.5, 1.0, 0.4304], ["C", 0.6667, 0.3333, 0.4304], ["C", 0.8333, 0.6667, 0.4304], ["C", 0.8333, 0.1667, 0.4304], ["Si", 1.0, 0.5, 0.388], ["Si", 0.1667, 0.8333, 0.388], ["Si", 0.0, 0.0, 0.388], ["Si", 0.1667, 0.3333, 0.388], ["Si", 0.3333, 0.6667, 0.388], ["Si", 0.3333, 0.1667, 0.388], ["Si", 0.5, 0.5, 0.388], ["Si", 0.6667, 0.8333, 0.388], ["Si", 0.5, 1.0, 0.388], ["Si", 0.6667, 0.3333, 0.388], ["Si", 0.8333, 0.6667, 0.388], ["Si", 0.8333, 0.1667, 0.388], ["C", 0.1667, 0.6667, 0.3739], ["C", 0.3333, 0.0, 0.3739], ["C", 0.1667, 0.1667, 0.3739], ["C", 0.3333, 0.5, 0.3739], ["C", 0.5, 0.8333, 0.3739], ["C", 0.5, 0.3333, 0.3739], ["C", 0.6667, 0.6667, 0.3739], ["C", 0.8333, 0.0, 0.3739], ["C", 0.6667, 0.1667, 0.3739], ["C", 0.8333, 0.5, 0.3739], ["C", 0.0, 0.8333, 0.3739], ["C", 0.0, 0.3333, 0.3739], ["H", 0.1667, 0.6667, 0.3499], ["H", 0.3333, 0.0, 0.3499], ["H", 0.1667, 0.1667, 0.3499], ["H", 0.3333, 0.5, 0.3499], ["H", 0.5, 0.8333, 0.3499], ["H", 0.5, 0.3333, 0.3499], ["H", 0.6667, 0.6667, 0.3499], ["H", 0.8333, 0.0, 0.3499], ["H", 0.6667, 0.1667, 0.3499], ["H", 0.8333, 0.5, 0.3499], ["H", 0.0, 0.8333, 0.3499], ["H", 0.0, 0.3333, 0.3499], ["Si", 0.9996, 0.5047, 0.9977], ["Si", 0.166, 0.833, 0.9994], ["Si", 0.0005, 0.0013, 0.0001], ["Si", 0.1714, 0.336, 0.9986], ["Si", 0.3367, 0.6687, 1.0], ["Si", 0.3349, 0.1681, 0.9992], ["Si", 0.5016, 0.5027, 0.0006], ["Si", 0.6676, 0.8392, 0.0032], ["Si", 0.4987, 0.9998, 0.9996], ["Si", 0.6659, 0.3296, 0.9979], ["Si", 0.8319, 0.6686, 0.0007], ["Si", 0.8392, 0.1726, 0.0006], ["C", 0.1684, 0.6676, 0.0131], ["C", 0.3327, 0.0009, 0.0133], ["C", 0.1684, 0.1684, 0.0133], ["C", 0.335, 0.502, 0.0139], ["C", 0.4986, 0.8351, 0.0149], ["C", 0.5019, 0.3351, 0.0133], ["C", 0.6664, 0.6694, 0.0146], ["C", 0.8361, 0.0041, 0.0152], ["C", 0.6674, 0.1657, 0.0135], ["C", 0.8317, 0.4993, 0.0129], ["C", 0.0012, 0.8346, 0.0139], ["C", 0.0055, 0.3404, 0.0129], ["Si", 0.1667, 0.6664, 0.0558], ["Si", 0.3329, 0.0, 0.0559], ["Si", 0.167, 0.167, 0.0558], ["Si", 0.3331, 0.5001, 0.0562], ["Si", 0.4992, 0.8337, 0.0567], ["Si", 0.5005, 0.3336, 0.0558], ["Si", 0.6664, 0.6666, 0.0567], ["Si", 0.834, 0.001, 0.0568], ["Si", 0.6665, 0.1662, 0.0559], ["Si", 0.8329, 0.4991, 0.0556], ["Si", 0.0006, 0.8337, 0.0561], ["Si", 0.0015, 0.3352, 0.0556], ["C", 0.1667, 0.5, 0.0703], ["C", 0.3333, 0.8333, 0.0703], ["C", 0.1667, 1.0, 0.0703], ["C", 0.3333, 0.3333, 0.0703], ["C", 0.5, 0.6667, 0.0703], ["C", 0.5, 0.1667, 0.0703], ["C", 0.6667, 0.5, 0.0703], ["C", 0.8333, 0.8333, 0.0703], ["C", 0.6667, 1.0, 0.0703], ["C", 0.8333, 0.3333, 0.0703], ["C", 0.0, 0.6667, 0.0703], ["C", 0.0, 0.1667, 0.0703], ["Si", 0.1667, 0.5, 0.1127], ["Si", 0.3333, 0.8333, 0.1127], ["Si", 0.1667, 1.0, 0.1127], ["Si", 0.3333, 0.3333, 0.1127], ["Si", 0.5, 0.6667, 0.1127], ["Si", 0.5, 0.1667, 0.1127], ["Si", 0.6667, 0.5, 0.1127], ["Si", 0.8333, 0.8333, 0.1127], ["Si", 0.6667, 1.0, 0.1127], ["Si", 0.8333, 0.3333, 0.1127], ["Si", 0.0, 0.6667, 0.1127], ["Si", 0.0, 0.1667, 0.1127], ["C", 0.1667, 0.6667, 0.1268], ["C", 0.3333, 0.0, 0.1268], ["C", 0.1667, 0.1667, 0.1268], ["C", 0.3333, 0.5, 0.1268], ["C", 0.5, 0.8333, 0.1268], ["C", 0.5, 0.3333, 0.1268], ["C", 0.6667, 0.6667, 0.1268], ["C", 0.8333, 0.0, 0.1268], ["C", 0.6667, 0.1667, 0.1268], ["C", 0.8333, 0.5, 0.1268], ["C", 0.0, 0.8333, 0.1268], ["C", 0.0, 0.3333, 0.1268], ["Si", 0.1667, 0.6667, 0.1691], ["Si", 0.3333, 0.0, 0.1691], ["Si", 0.1667, 0.1667, 0.1691], ["Si", 0.3333, 0.5, 0.1691], ["Si", 0.5, 0.8333, 0.1691], ["Si", 0.5, 0.3333, 0.1691], ["Si", 0.6667, 0.6667, 0.1691], ["Si", 0.8333, 0.0, 0.1691], ["Si", 0.6667, 0.1667, 0.1691], ["Si", 0.8333, 0.5, 0.1691], ["Si", 0.0, 0.8333, 0.1691], ["Si", 0.0, 0.3333, 0.1691], ["C", 1.0, 0.5, 0.183], ["C", 0.1667, 0.8333, 0.183], ["C", 0.0, 0.0, 0.183], ["C", 0.1667, 0.3333, 0.183], ["C", 0.3333, 0.6667, 0.183], ["C", 0.3333, 0.1667, 0.183], ["C", 0.5, 0.5, 0.183], ["C", 0.6667, 0.8333, 0.183], ["C", 0.5, 1.0, 0.183], ["C", 0.6667, 0.3333, 0.183], ["C", 0.8333, 0.6667, 0.183], ["C", 0.8333, 0.1667, 0.183], ["Si", 1.0, 0.5, 0.2254], ["Si", 0.1667, 0.8333, 0.2254], ["Si", 0.0, 0.0, 0.2254], ["Si", 0.1667, 0.3333, 0.2254], ["Si", 0.3333, 0.6667, 0.2254], ["Si", 0.3333, 0.1667, 0.2254], ["Si", 0.5, 0.5, 0.2254], ["Si", 0.6667, 0.8333, 0.2254], ["Si", 0.5, 1.0, 0.2254], ["Si", 0.6667, 0.3333, 0.2254], ["Si", 0.8333, 0.6667, 0.2254], ["Si", 0.8333, 0.1667, 0.2254], ["C", 0.1667, 0.6667, 0.2396], ["C", 0.3333, 0.0, 0.2396], ["C", 0.1667, 0.1667, 0.2396], ["C", 0.3333, 0.5, 0.2396], ["C", 0.5, 0.8333, 0.2396], ["C", 0.5, 0.3333, 0.2396], ["C", 0.6667, 0.6667, 0.2396], ["C", 0.8333, 0.0, 0.2396], ["C", 0.6667, 0.1667, 0.2396], ["C", 0.8333, 0.5, 0.2396], ["C", 0.0, 0.8333, 0.2396], ["C", 0.0, 0.3333, 0.2396], ["H", 0.1667, 0.6667, 0.2635], ["H", 0.3333, 0.0, 0.2635], ["H", 0.1667, 0.1667, 0.2635], ["H", 0.3333, 0.5, 0.2635], ["H", 0.5, 0.8333, 0.2635], ["H", 0.5, 0.3333, 0.2635], ["H", 0.6667, 0.6667, 0.2635], ["H", 0.8333, 0.0, 0.2635], ["H", 0.6667, 0.1667, 0.2635], ["H", 0.8333, 0.5, 0.2635], ["H", 0.0, 0.8333, 0.2635], ["H", 0.0, 0.3333, 0.2635], ["O", 0.2092, 0.2339, 0.7115], ["O", 0.3863, 0.2252, 0.8439], ["O", 0.1839, 0.8386, 0.7032], ["Hf", 0.6652, 0.9865, 0.6807], ["O", 0.14, 0.6961, 0.9069], ["O", 0.834, 0.6536, 0.6495], ["O", 0.0897, 0.0297, 0.7565], ["O", 0.1607, 0.8181, 0.9623], ["O", 0.6203, 0.579, 0.7125], ["O", 0.8594, 0.9791, 0.7965], ["O", 0.754, 0.9534, 0.8541], ["Hf", 0.1401, 0.6519, 0.6808], ["O", 0.0971, 0.0162, 0.8597], ["O", 0.9726, 0.3029, 0.7009], ["Hf", 0.4935, 0.3844, 0.807], ["O", 0.9138, 0.7471, 0.8535], ["Hf", 0.3013, 0.1754, 0.7466], ["Hf", 0.1277, 0.8268, 0.87], ["O", 0.3249, 0.1479, 0.65], ["O", 0.2012, 0.5588, 0.711], ["O", 0.3242, 0.9935, 0.7586], ["O", 0.5582, 0.2296, 0.8002], ["Hf", 0.3166, 0.8201, 0.9325], ["O", 0.6896, 0.0755, 0.9186], ["Sr", 0.8454, 0.7812, 0.6912], ["Hf", 0.0389, 0.1731, 0.6844], ["O", 0.4698, 0.5224, 0.906], ["O", 0.4879, 0.8905, 0.7083], ["O", 0.893, 0.7137, 0.7397], ["Hf", 0.9602, 0.6726, 0.9341], ["O", 0.9987, 0.5208, 0.9608], ["O", 0.8061, 0.5378, 0.9058], ["Hf", 0.0417, 0.1526, 0.7867], ["O", 0.9245, 0.3342, 0.8762], ["O", 0.6545, 0.3031, 0.9619], ["Hf", 0.0893, 0.8178, 0.7581], ["O", 0.6544, 0.6749, 0.8679], ["O", 0.9191, 0.0804, 0.8989], ["Hf", 0.8583, 0.8676, 0.8789], ["O", 0.0082, 0.7752, 0.7971], ["Hf", 0.8361, 0.0113, 0.9402], ["O", 0.2677, 0.2484, 0.7888], ["Hf", 0.631, 0.4806, 0.8839], ["O", 0.2148, 0.2715, 0.9007], ["O", 0.6913, 0.1218, 0.8289], ["O", 0.4898, 0.3638, 0.7573], ["Hf", 0.5116, 0.0381, 0.7369], ["O", 0.4072, 0.4637, 0.8374], ["O", 0.1824, 0.8294, 0.6485], ["Sr", 0.075, 0.4068, 0.9224], ["O", 0.005, 0.0121, 0.652], ["O", 0.8218, 0.1651, 0.6511], ["Hf", 0.7539, 0.2569, 0.788], ["O", 0.4976, 0.5102, 0.9632], ["O", 0.4399, 0.7553, 0.9054], ["Hf", 0.4885, 0.1158, 0.8425], ["O", 0.3205, 0.9284, 0.8484], ["O", 0.7836, 0.3812, 0.7512], ["O", 0.4973, 0.9993, 0.6507], ["O", 0.6381, 0.0415, 0.7717], ["Hf", 0.8732, 0.6069, 0.8213], ["Hf", 0.2078, 0.2284, 0.858], ["Hf", 0.7028, 0.528, 0.7461], ["O", 0.8399, 0.0065, 0.6995], ["O", 0.9964, 0.4915, 0.6492], ["O", 0.9879, 0.0006, 0.9638], ["O", 0.4948, 0.7638, 0.8262], ["O", 0.2275, 0.5104, 0.8688], ["O", 0.3559, 0.6795, 0.9624], ["Hf", 0.0182, 0.4546, 0.7385], ["O", 0.1945, 0.3432, 0.9618], ["Hf", 0.0551, 0.4442, 0.8442], ["Hf", 0.823, 0.34, 0.6789], ["O", 0.4164, 0.1348, 0.7112], ["O", 0.3077, 0.6539, 0.6524], ["Hf", 0.5367, 0.6903, 0.9355], ["O", 0.3608, 0.9943, 0.9113], ["O", 0.6685, 0.4443, 0.8418], ["O", 0.6932, 0.5622, 0.7908], ["O", 0.8959, 0.423, 0.8123], ["Hf", 0.335, 0.0032, 0.6761], ["Hf", 0.6714, 0.9349, 0.8123], ["O", 0.5028, 0.3052, 0.911], ["O", 0.0051, 0.8412, 0.9064], ["Hf", 0.4466, 0.6383, 0.8626], ["Sr", 0.3803, 0.501, 0.6926], ["O", 0.937, 0.5266, 0.7026], ["O", 0.6753, 0.3308, 0.6498], ["O", 0.1647, 0.323, 0.6517], ["O", 0.8292, 0.6745, 0.9645], ["O", 0.656, 0.8331, 0.6513], ["O", 0.9713, 0.2804, 0.7683], ["O", 0.6053, 0.177, 0.8794], ["O", 0.7348, 0.8128, 0.917], ["Hf", 0.5508, 0.1547, 0.9285], ["Hf", 0.3521, 0.3287, 0.9348], ["O", 0.0718, 0.2602, 0.8287], ["O", 0.3446, 0.1764, 0.9623], ["O", 0.664, 0.8504, 0.9666], ["O", 0.6765, 0.164, 0.7034], ["O", 0.1031, 0.6351, 0.7596], ["Hf", 0.7705, 0.1273, 0.8771], ["O", 0.0638, 0.6366, 0.8456], ["O", 0.481, 0.9881, 0.9626], ["O", 0.8589, 0.1793, 0.9644]]}, "definitions": "The barrier for holes is the channel's valence edge less the insulator's, and that for electrons is the insulator's conduction edge less the channel's. By our own rule, the glass's valence edge passes over one filled level for every 20 anions, which in oxides usually puts it 0.2 to 0.7 eV under the highest, and with nitrogen can put it further. Its conduction edge passes over up to as many empty levels that are spread over fewer than ten atoms.", "run_times": ["r²SCAN and HSE06 on the channel's crystal (8 atoms): 8 s on 16 vCPUs (Intel Xeon).", "melt, quench and vibrations of the glass with PET-MAD, 6 runs (99 atoms): 795 to 2,281 s each on 4 vCPUs (AMD EPYC, Intel Xeon).", "r²SCAN relaxation of the glass in the DFT code, 6 runs (99 atoms): 167 to 501 s each on 16 vCPUs (AMD EPYC, Intel Xeon).", "levels of the glass in the DFT code, once with HSE06 and twice with dielectric-dependent PBE0, 6 runs (99 atoms): 521 to 1,054 s each on 16 vCPUs (AMD EPYC).", "melt and quench of the insulator on the channel with PET-MAD, 10 runs (273 atoms): 629 to 1,533 s each on 16 vCPUs (AMD EPYC, Intel Xeon).", "r²SCAN relaxation of the stack in the DFT code, 10 runs (369 atoms): 225 to 773 s each on 16 vCPUs (AMD EPYC)."]}